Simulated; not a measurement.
{"formula": "HoBiBr6", "space_group": "C2", "property": "band gap", "method": {"name": "HSE06, without phonons or spin–orbit coupling, but for the values that name the coupling", "program": "Our DFT code (and our DFT code for the ground state's spin–orbit coupling)", "known_error": "In our tests on 56 compounds of Tl, Pb or Bi, HSE06 without spin–orbit coupling missed the measured gap by 0.5 eV on average, and was usually too wide."}, "notes": ["HSE06's band edges were sought on its k-mesh, at points where the ground state's bands lie at or near their edges, and where its own levels pointed to a narrower gap. So a place that symmetry doesn't fix is usually taken from those bands, and is only rough.", "Real 4f levels can lie within the gap, and absorb light below it.", "In our tests on 16 gaps under 4 eV, HSE06 with the coupling was 0.2 eV narrower than measured on average, and it can be 1 eV narrower in an ionic crystal.", "Coordinates of k are in the reciprocal axes of the conventional cell.", "The remaining notes are on the crystal's structure and ground state.", "Ho is calculated as trivalent, with its 4f electrons held in the core, so their moment and levels are left out. Its PAW file is pslibrary's, regenerated with an added f projector that was set by agreement with VASP."], "structure": {"cell": {"a": 7.094, "b": 12.276, "c": 6.769, "beta": 110.27}, "sites": [["Ho", "2a", 0, 0, 0], ["Bi", "2a", 0, 0.6673, 0], ["Br", "4c", 0.2394, 0.0025, 0.7504], ["Br", "4c", 0.237, 0.8385, 0.2562], ["Br", "4c", 0.2523, 0.6593, 0.7485]], "relaxed_in": "r²SCAN+rVV10", "starting_structure": "a calculated one from the Open Quantum Materials Database"}, "values": {"band_gap_eV": 4.4, "gap_type": "indirect", "valence_top_at": "near k = (0.2, 0.2, 0.21)", "conduction_bottom_at": "zone-boundary point k = (0.5, 0.5, −0.5)", "least_direct_gap_eV": 4.43, "least_direct_gap_at": "near k = (0.2, 0, 0.24)", "band_gap_with_spin_orbit_eV": 3.24, "least_direct_gap_with_spin_orbit_eV": 3.31}, "ground_state": {"method": "r²SCAN+rVV10", "program": "Our DFT code, and our DFT code for spin–orbit coupling", "energy_above_hull_meV_per_atom": 0, "band_gap_eV": 3.91, "band_gap_with_spin_orbit_eV": 2.76, "magnetic_order_without_4f_moments": "none"}, "notes_on_the_results": {"notes": ["The gap with spin–orbit coupling is HSE06's, less the 1.16 eV that the coupling takes from the gap in r²SCAN+rVV10 on this structure. That is only an estimate. The least direct gap with it is estimated in the same way. HSE06 itself wasn't run with the coupling, which the build that ran it can't add with 4f electrons in the core.", "The remaining notes are on the crystal's structure and ground state.", "The earlier builds can't add it with PAW files that hold 4f electrons in the core. The two runs' gaps are 2.75 eV with the coupling and 3.91 eV without it, and the gap that is given adds that change to the ground state's own."]}, "run_times": {"this_property": ["Our DFT code, HSE06 single point with band energies (8 atoms, 3×3×3 k-mesh, bands at 8 k-points): 52 s on 16 vCPUs (AMD EPYC 9R45)."]}}